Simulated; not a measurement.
{"molecule": "WH2F4", "what": "The cross section and rate for the ionisation of tetrafluorodihydridotungsten by electrons, with its polarisability, in the gas", "formula": "H2F4W", "about": "Each species is calculated as one molecule in vacuum, in its lowest form found. Molecules are chosen to fill series, and some have never been made.", "series": ["The ions of WHₙF4, in the gas", "The ions of WH₆₋ₙFₙ, in the gas", "The ions of WH2Fₙ, in the gas"], "method": {"structure": "The lowest form found of the neutral, a singlet, from starts that the learned potential OrbMol-v2 proposed. It was relaxed in ωB97X-D3(BJ), in PySCF.", "cross_section": "The binary-encounter-Bethe (BEB) model of Kim and Rudd (Phys. Rev. A 50, 3954), a formula with no fitted constant, on the binding and kinetic energies of Hartree–Fock orbitals from PySCF 2.15.1. Those are in def2-TZVP. The level with the largest share (100%) of the orbital that ωB97X-D3(BJ)'s ion lacks is moved to ωB97M-V's vertical ionisation energy, as is any that lies above that, and the others keep Hartree–Fock's energies, which are often too deep. The rates depend strongly on those levels, so they're rougher than the peak. It's the total over all the ions that a collision gives, but leaves out excitation followed by autoionisation. Orbitals of like energies are listed together. Atoms beyond Ne have that basis uncontracted, and SBKJC core potentials, after Huo and Kim (Chem. Phys. Lett. 319, 576). Ionisation from those cores is left out.", "on_G₀W₀'s_levels": "The same sum, on ωB97X-D3(BJ)'s orbitals in that basis, with their binding energies from PySCF's G₀W₀ (density-fitted, by analytic continuation), and with no level moved. Each estimates a band of the photoelectron spectrum, without spin–orbit coupling, though beyond about 20 eV a real band often breaks up into satellites. Levels that DFT puts deeper than 40 eV only keep DFT's energies, and are marked so. A level's make-up is Löwdin's, in the free atoms' orbitals.", "dipole_and_polarisability": "ωB97M-V without its VV10 term, in PySCF, with all electrons in x2c-TZVPPall and diffuse functions. The polarisability is the electronic part alone, from the dipole in small static fields."}, "checks_against_measurements": ["On 1 measured peak cross section of a transition metal's compound, BEB on Hartree–Fock's levels is off by 0.30 Å² (2.0%), but that is too few to judge. BEB on G₀W₀'s levels is off by 9.7%.", "The rates, and the cross sections away from the peak, aren't checked.", "On 23 measured first photoelectron bands of transition metals' compounds (mostly closed shells), G₀W₀ is off by a mean of 0.25 eV (2.6%) and at most 0.7 eV, which passes the limit of 5% that was set beforehand. Their deeper levels aren't checked.", "On 16 measured polarisabilities (of hydrides, halides, three metallocenes and OsO4), ωB97M-V is off by a mean of 0.31 Å³ (3.6%), which passes the limit of 6% that was set beforehand, as do its trends. It had no case like this one, so this counts as unchecked."], "vertical_ionisation_energy_eV": {"ωB97M-V": 11.99, "PBE0-D3(BJ)": 11.78, "r²SCAN-D4": 11.48, "B2GP-PLYP-D3(BJ)": 11.86, "CCSD(T)": 11.98}, "Hartree–Fock_orbitals_[binding_eV,kinetic_eV,electrons]": [[13.4, 48.7, 2, "moved to the ionisation energy"], [16.5, 26.0, 2], [17.2, 91.1, 2], [17.9, 86.6, 6], [18.4, 82.5, 4], [18.9, 77.9, 2], [19.7, 77.0, 2], [19.9, 69.2, 2], [20.5, 73.3, 4], [21.0, 77.8, 2], [42.7, 108.3, 4], [43.7, 104.1, 4], [59.5, 50.5, 6], [99.9, 37.0, 2], [716.2, 1013.4, 8]], "BEB_cross_section_Å²": {"12 eV": 0.000917, "15 eV": 0.204, "20 eV": 0.891, "30 eV": 3.45, "50 eV": 6.19, "70 eV": 7.37, "100 eV": 7.96, "200 eV": 7.35, "500 eV": 4.88, "1000 eV": 3.12}, "its_peak": {"eV": 114, "Å²": 8.0}, "BEB_rate_coefficient_for_Maxwellian_electrons_m³_per_s": {"kT = 2 eV": {"value": 3.1e-17, "with_the_methods'_highest_and_lowest_ionisation_energies": [3.1e-17, 4e-17]}, "kT = 3 eV": {"value": 3.9e-16, "with_the_methods'_highest_and_lowest_ionisation_energies": [3.9e-16, 4.6e-16]}, "kT = 5 eV": {"value": 4.1e-15, "with_the_methods'_highest_and_lowest_ionisation_energies": [4.1e-15, 4.4e-15]}, "kT = 10 eV": {"value": 3.2e-14, "with_the_methods'_highest_and_lowest_ionisation_energies": [3.2e-14, 3.4e-14]}}, "on_G₀W₀'s_levels": {"G₀W₀_levels_[binding_eV,kinetic_eV,electrons,make-up]": [[12.0, 54.4, 2, "36% H 1s, 34% F 2p"], [14.8, 93.8, 2, "100% F 2p"], [15.0, 28.5, 2, "56% H 1s, 23% W 5d"], [15.5, 88.1, 6, "99% F 2p"], [16.0, 84.1, 4, "96% F 2p"], [16.4, 76.5, 2, "90% F 2p"], [17.1, 75.7, 2, "80% F 2p"], [17.2, 66.5, 2, "64% F 2p, 29% W 5d"], [17.9, 71.8, 4, "78% F 2p"], [18.3, 78.8, 2, "76% F 2p"], [36.8, 108.9, 6, "92% F 2s"], [37.3, 103.5, 2, "85% F 2s"], [53.3, 50.2, 6, "96% W 5p", "DFT's"], [89.0, 37.4, 2, "97% W 5s", "DFT's"], [674.6, 1012.9, 8, "100% F 1s", "DFT's"]], "BEB_cross_section_Å²": {"12 eV": 0.00122, "15 eV": 0.196, "20 eV": 1.73, "30 eV": 4.82, "50 eV": 7.91, "70 eV": 9.18, "100 eV": 9.72, "200 eV": 8.78, "500 eV": 5.73, "1000 eV": 3.64}, "its_peak": {"eV": 107, "Å²": 9.73}, "BEB_rate_coefficient_for_Maxwellian_electrons_m³_per_s": {"kT = 2 eV": 4.4e-17, "kT = 3 eV": 6.2e-16, "kT = 5 eV": 6.2e-15, "kT = 10 eV": 4.5e-14}, "agreement": "Its first level, at 11.98 eV, is within 1% of ωB97M-V's vertical ionisation energy. Its peak is 22% above that on Hartree–Fock's levels, and its rate at kT = 3 eV is 57% above theirs."}, "in_ωB97M-V": {"dipole_moment_D": 0.95, "mean_polarisability_Å³": 6.78}, "atoms_in_ωB97X-D3(BJ)_Å": "W 0.000 0.000 0.000; H -0.890 -0.971 -1.026; H -0.075 -1.614 0.421; F 1.798 -0.258 0.379; F 0.669 0.641 -1.608; F -0.351 0.219 1.809; F -1.483 1.099 -0.184", "run_times": ["ωB97X-D3(BJ) relaxations of a neutral species, with its vibrations, and its single points in four functionals and with spin–orbit coupling, and its ions at that structure, its Hartree–Fock orbitals and its dipole in small fields, in PySCF (7 atoms): 467 s on 8 vCPUs (Intel Xeon).", "ωB97X-D3(BJ) single points of a neutral and its cation, with the neutral's Hartree–Fock orbitals and G0W0 levels, in PySCF (7 atoms): 37 s on 4 vCPUs (Intel Xeon)."]}